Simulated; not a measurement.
{"formula": "PdS6Br2", "space_group": "P-1", "property": "refractive index and optical absorption", "method": {"name": "r²SCAN+rVV10 by independent particles, moved to HSE06's gap, without excitons, local fields, phonons or spin–orbit coupling", "program": "dft", "known_error": "In our tests on 54 crystals with direct gaps over 1.2 eV, it missed the refractive index measured below the gap by 3% on average, while Abbe numbers were about a quarter too high, and absorption near the edge was often only half the measured."}, "notes": ["Local fields would lower the index and the absorption most for light polarised perpendicular to its chains.", "The onsets share the error of HSE06's gap. In our tests on nine compounds of Pd, Pt or Ir without moments, none an oxide, fluoride or chloride, HSE06 missed the measured gap by 0.3 eV on average, either way.", "Coordinates of k are in the reciprocal axes of the conventional cell.", "The remaining notes are on the crystal's structure and ground state.", "In our tests on compounds of Rh, Ir, Pd, Pt or Au with oxygen or a halogen, the gap in r²SCAN+rVV10 was typically 30 to 50% narrower than HSE06's, which may itself be too wide."], "caution": "Some of these results are doubtful; see the notes after them.", "structure": {"cell": {"a": 4.262, "b": 7.251, "c": 7.703, "alpha": 64.25, "beta": 85.54, "gamma": 82.88}, "sites": [["Pd", "1a", 0, 0, 0], ["S", "2i", 0.0601, 0.513, 0.7399], ["S", "2i", 0.1373, 0.2373, 0.4902], ["S", "2i", 0.1429, 0.7264, 0.2859], ["Br", "2i", 0.4073, 0.832, 0.8572]], "relaxed_in": "r²SCAN+rVV10", "starting_structure": "a calculated one, made by putting other elements into a structure from the Materials Project or the Crystallography Open Database and relaxing it with the learned potential PET-OMat"}, "values": {"refractive_index_at_long_wavelengths": 2.52, "electronic_permittivity": 6.34, "refractive_index_at_589_nm": 2.76, "refractive_index_at_589_nm_by_polarisation": {"at 11° from a": 2.36, "at 36° from c": 2.83, "at 58° from c": 3.04}, "birefringence_at_long_wavelengths": 0.554, "birefringence_at_589_nm": 0.687, "abbe_number": null, "onset_of_direct_absorption_at_1_per_μm_eV": 2.36, "onset_above_band_gap_eV": 0.31, "onset_of_direct_absorption_at_10_per_μm_eV": 3.1, "direct_absorption_at_589_nm_per_μm": 0.021, "efficiency_of_an_ideal_solar_cell_0.5_μm_thick_by_direct_absorption_percent": 13.7}, "ground_state": {"method": "r²SCAN+rVV10", "program": "dft", "energy_above_hull_meV_per_atom": 10, "magnetic_order": "none"}, "notes_on_the_results": {"notes": ["Every transition is moved up by 0.86 eV, which makes the least direct gap 2.05 eV, as in HSE06. That is also its band gap.", "The transition across r²SCAN+rVV10's least direct gap, at the zone-boundary point k = (0.5, 0.5, 0.5), is forbidden or nearly so: its Kane energy 2|p|²/m is under 0.01 eV. The first transition at that point whose mean Kane energy is 1 eV or more lies 2.17 eV higher.", "Direct absorption that is under 1 per μm, but can still matter in a thick piece, begins at the least direct gap of 2.05 eV.", "Some polarisation reaches 1 per μm at 2.27 eV, and at 2.50 eV all of them do, a spread of 0.22 eV. The first polarisation lies at 33° from a and the last at 38° from a, 58° apart.", "Up to 9 eV, the mean ε₂, smoothed by 0.1 eV, has a peak of 9.7 at 4.5 eV.", "Light of 589 nm lies above the direct gap, so the index there is the real part of a complex one, which we haven't tested and which can change fast with the wavelength. The mean index rises by 0.2134 from 656 to 486 nm, for an Abbe number of 8.3, which doesn't count, since the crystal absorbs at or near those wavelengths.", "Sunlight (AM1.5G) offers 13.5 mA/cm² above the band gap of 2.05 eV, of which a film 500 nm thick on a mirror, with no reflection at its front, absorbs 8.6. With only the radiative loss of a perfect absorber with that gap, a film's efficiency would be 13.7%."]}, "run_times": {"this_property": ["HSE06 single point with band energies (9 atoms, 84 k-points, bands at 8 k-points): 24 s on 16 vCPUs (Intel Xeon).", "r²SCAN+rVV10 single point with independent-particle optics (9 atoms, 84 k-points, 79 bands, k·p interpolation between the k-points): 59 s on 4 vCPUs (Intel Xeon).", "r²SCAN+rVV10 single point with independent-particle optics (9 atoms, 84 k-points, 1 k-point for the optics, 19 empty bands): 33 s on 4 vCPUs (Intel Xeon).", "Together these used 13 vCPU-minutes."]}}